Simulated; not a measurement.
{"title": "GeCl₂ leaving (*Ge)GeHCl₂, on Ge(111), with one H on each top Ge atom", "sort": "elimination of a divalent product", "process": "chemical etching, by neutral molecules or atoms in a vacuum, with no ions, light or solvent", "equation": "(*Ge)GeHCl₂ → *GeH + GeCl₂(g)", "notation": "A star marks an atom that is bound to the rest of the solid, a dot a dangling bond, and (g) one molecule or atom in the gas.", "surface": "Ge(111), with one H on each top Ge atom. In place of one H, a further Ge atom with H, Cl and Cl was bound to the surface.", "series": [{"series": "A surface atom hands back one end group and leaves with two (the surface: Ge(111), with one H on each top Ge atom; the site: 1; the atom's end groups: HCl₂; the atom's bonds to the solid: 1; the added atom: Ge)", "what_changes": "the group that moves", "here": "H"}, {"series": "A surface atom hands back one end group and leaves with two (the surface: Ge(111), with one H on each top Ge atom; the site: 1; the atom's bonds to the solid: 1; the added atom: Ge; the group that moves: H)", "what_changes": "the atom's end groups", "here": "HCl₂"}], "method": {"slab": "The slab was cut from the bulk crystal, with 3 bilayers and an H-capped back. The lowest bilayer and its H are held. For this record DFT relaxed all but the 27 held atoms of the slab's 75 (Ge₅₅H₁₈Cl₂), in a periodic cell of 12.00 by 12.00 Å at 120° (1.25 nm²) that is 27.5 Å high. The cell's sides and the held atoms' places were set beforehand, with our DFT code, another plane-wave PAW code.", "dft": "Plane-wave PAW DFT in VASP 6.6.1, with a cutoff of 500 eV, a 2×2 mesh of k-points shifted from Γ by 0.5 and 0.5 of a step, Gaussian smearing of 0.01 eV and a dipole correction. Each gas is one molecule in a box, at the same cutoff. The PAW datasets are VASP's Cl_h, Ge_GW, Ge_d and H_GW, whose projectors are applied in real space on slabs. Of an element's two, the one with the d shell as valence is for its atoms in the bonds that the search named, those that leave, those bound to N, O or F before the step, and a gas's. Structures were converged on r²SCAN+rVV10's own forces, to 0.045 eV/Å unless a doubt says otherwise, by our optimiser, in which a learned potential only chooses the next point. Each energy is then a single point from a fresh start, with its total moment held at a whole number. Where a closed shell on a slab had orbitals that polarise easily, or a narrow gap, a start with opposed moments was tried too, and a triplet if that won, if the gap was narrow or, in r²SCAN+rVV10, if one atom had filled and empty levels close together. A molecule with a small gap was tried at other total moments. Other methods began from r²SCAN+rVV10's moments, and on a slab kept an open shell's total. The lowest state is given, and that search can miss a lower one. The values in HSE06-D3(BJ), rev-vdW-DF2 and RPBE are such single points on r²SCAN+rVV10's structures, and not those methods' own minima or saddles. RPBE has no dispersion term, so can put a state that dispersion binds, as it does a large adsorbed molecule, far too high. Short launches in RPBE start each run, seed its spins, and print the charges of r²SCAN+rVV10's orbitals, which they then hold still. Their energies and forces, of which VASP can warn, aren't used. HSE06's exact exchange is on VASP's coarser grid (PRECFOCK = Fast), which by an estimate puts about 1% of such cases off by 0.02 to 0.05 eV, or over 10% of a small value.", "search": "Paths were searched with the potential PET-MAD (PET-MAD-S 1.6, learned from r²SCAN without spin), with D3(BJ) added. From 1 choice of reacting atoms it relaxed 110 poses with the bonds half made, tried to climb from 17 of them to saddles, and drove the bonds from 10 other starts, and found 23 paths, repeats included. 6 of the lowest paths were then tried in DFT. The record gives the lowest, preferring those without side reactions. Each saddle has a negative curvature in DFT, and was followed down on both sides. A lower path, or another reaction altogether, may exist. Beside those counts, a second search from 36 new starts, with another learned potential, offered DFT two further paths. The lowest product was also sought by a second search, from new starts.", "clusters": "A value “on a cluster” is the slab's in HSE06-D3(BJ), plus the named method's less HSE06-D3(BJ)'s on H10Cl2Ge5, which is cut from each structure around the reacting atoms, with H on its 9 cut bonds. A gas is its own cluster. Those runs are PySCF's, all-electron and scalar-relativistic (X2C), with density fitting and no counterpoise correction. The functionals are in x2c-TZVPPall with added diffuse functions, and the VV10 and rVV10 terms are evaluated on densities that were converged without them. CCSD(T) is on restricted Hartree–Fock orbitals in x2c-TZVPPall, with a frozen core, and without the empty natural orbitals that MP2 and HSE06 hardly fill. MP2 adds those orbitals and the step to x2c-QZVPPall with diffuse functions, without extrapolating. Whatever the cluster leaves out, such as most of a molecule's binding by dispersion, stays the hybrid's. As a test of the cut, the change from r²SCAN+rVV10 to HSE06-D3(BJ) in the barrier differs by 0.05 eV between cluster and slab, or 3% of that value. In six steps of deposition, ωB97M-V's values on a cluster lay a mean 0.07 eV (6%) from its values on the whole slab in our DFT code, mostly binding more, and 0.19 eV (25%) for one adsorption.", "zero_point_terms": "They are harmonic, from the vibrations of 8 atoms at and around the reacting bonds, with all the others held. DFT's are from central differences of 0.03 Å, which soften the turning of an X–H, so that a free H₂'s or HF's reads up to about 200i cm⁻¹. "}, "known_errors": ["Against seven measured activation energies of eliminations from silanes, halodisilanes and germanes in the gas, r²SCAN+rVV10 with zero-point terms was off by 0.18 eV on average (8%), and missed our mark on the changes between like reactions (0.28 eV off, or about 100% of their mean size). On those molecules ωB97M-V (7%) and CCSD(T) (5%) met our marks. Taking SiF₂, SiCl₂, GeCl₂ or GeBr₂ out of a whole dimer on a perfect (100) terrace needed about twice the energy that their measured desorption temperatures imply (2.1 eV or 93% more, for an assumed prefactor of 10¹⁴ per second), which missed our mark, so a real face probably loses them by another route. These checks, and any counts of repeated searches, are from calculations in our DFT code, another code. The quickest 26 of 28 steps that were searched afresh in both codes had the same sort of outcome, though in one a search found only a part of the path. Their r²SCAN+rVV10 barriers and other energies differed by a mean 0.018 eV (under 2%), and by at most 0.05 eV but for two reaction energies (0.13 and 0.28 eV), whose searches probably found different products. The other 2 weren't compared.", "In a random 44 steps with a whole barrier, a harder search from another seed moved that by a mean 0.04 eV (3%), and lowered no highest saddle by over 0.05 eV, but in two it found only a barrier 0.3 or 0.5 eV (5 or 48%) higher. Of eight with a partial or stray path, it lowered one by 1.05 eV (75% of those barriers' mean). Of 11 with no barrier, it gave a saddle in one. ", "Energies are electronic ones, extrapolated to no smearing, with no zero-point, thermal or entropy terms and no spin–orbit coupling. They hold for this slab and coverage, and the slab's size wasn't varied for this case."], "reacting_bonds": {"mechanism_searched": "The reacting Ge atom hands H to the Ge atom below it, and leaves.", "site_and_mechanism": "directly", "bonds_to_form": ["Ge46–H73"], "bonds_to_break": ["Ge72–H73", "Ge72–Ge46"]}, "outcome": "One saddle was found on the path. After that the new bonds are made, but what leaves had to be dragged off, and fell back when it was let go, so the path's end is no minimum.", "values": [{"quantity": "barrier", "definition": "The energy of the saddle less that of the surface before the step.", "eV": {"r²SCAN+rVV10": 1.63, "CCSD(T) on a cluster": 1.83, "HSE06-D3(BJ)": 1.73, "rev-vdW-DF2": 1.44, "RPBE": 1.44, "ωB97M-V on a cluster": 1.79}, "agreement": "The slab's 3 methods with dispersion span 0.29 eV, or 18% of r²SCAN+rVV10's value.", "zero_point_term_to_add_eV": {"r²SCAN+rVV10": -0.06}}, {"quantity": "reaction energy", "definition": "The energy of the products apart less that of the surface before the step. It's negative where the step releases energy. The surface after is the lowest of 2 relaxed forms.", "eV": {"r²SCAN+rVV10": 1.15, "CCSD(T) on a cluster": 1.22, "HSE06-D3(BJ)": 1.33, "rev-vdW-DF2": 0.9, "RPBE": 0.25, "ωB97M-V on a cluster": 1.11}, "agreement": "The slab's 3 methods with dispersion agree on the sign, and span 0.43 eV, or 37% of r²SCAN+rVV10's value. RPBE, without dispersion, has the same sign as r²SCAN+rVV10.", "zero_point_term_to_add_eV": {"r²SCAN+rVV10": -0.05}}], "rate_constants": {"about": "log₁₀ of rates in s⁻¹ over one saddle at one site, by harmonic transition-state theory. Each takes its method's energies, and r²SCAN+rVV10's quantum vibrations of the atoms that the zero-point terms cover, with those under 50 cm⁻¹ raised to that. The spread is that of the methods with dispersion. It isn't the whole error, since tunnelling, other paths, anharmonic motion and the other atoms' entropy are left out. None is given where a barrier is too low for the theory, or from a molecule that the method binds by under 3kT. They haven't been checked against measurements, and aren't rates of growth or etching.", "tables": [{"of": "From the surface before the step over the saddle.", "rates": [{"celsius": 25, "log10_per_second": {"r²SCAN+rVV10": -14.1, "CCSD(T) on a cluster": -17.4, "HSE06-D3(BJ)": -15.7, "rev-vdW-DF2": -10.8, "RPBE": -10.8, "ωB97M-V on a cluster": -16.7}, "spread_in_decades": 6.6}, {"celsius": 250, "log10_per_second": {"r²SCAN+rVV10": -2.5, "CCSD(T) on a cluster": -4.4, "HSE06-D3(BJ)": -3.4, "rev-vdW-DF2": -0.7, "RPBE": -0.7, "ωB97M-V on a cluster": -4.0}, "spread_in_decades": 3.7}, {"celsius": 600, "log10_per_second": {"r²SCAN+rVV10": 3.6, "CCSD(T) on a cluster": 2.5, "HSE06-D3(BJ)": 3.1, "rev-vdW-DF2": 4.8, "RPBE": 4.8, "ωB97M-V on a cluster": 2.7}, "spread_in_decades": 2.3}]}]}, "notes": ["Where two minima follow each other on the path, the saddle between them wasn't located. They can differ in conformation or in bonding.", "A separate search over sites and conformers found no product of this equation alone that lies more than 0.05 eV below this path's."], "states": {"about": "All of these are r²SCAN+rVV10's, unless a key names another method. An atom's number is its place in the cell, and a bonded neighbour is any atom within about 1.3 times the sum of the covalent radii, which at a saddle can be a mere contact. Energies count from the surface before the step, with any arriving gas far away. An imaginary wavenumber is from DFT's curvature along a direction that the optimiser's model gave, so its size is roughly a lower limit. Stiff vibrations are the harmonic ones above 1300 cm⁻¹, of the atoms around the reacting bonds alone. A slab's gap and edges are those of the whole thin slab at its k-points, surface states and underside included, so they aren't the material's own. Those points omit Γ, so they can overstate even the slab's gap, and serve only to compare states. Where a molecule has no bound empty level, its LUMO is a state of its box. The dipole is the whole cell's, and is positive where its positive end is on top. Bader's charges are left out where their basins were doubtful, and on a slab with covalent bonds between like atoms, where their signs can mislead. Hirshfeld's are on another scale, and are usually several times smaller. ", "in_order": [{"state": "the surface before the step", "is": "a minimum", "energy_eV": 0.0, "lengths_Å": {"Ge46–H73": 3.45, "Ge72–H73": 1.53, "Ge72–Ge46": 2.43}, "stiff_vibrations_per_cm": [2101], "bonded_neighbours_Å": {"Ge46": "Ge72 2.43, Ge39 2.44, Ge40 2.44, Ge37 2.44", "Ge72": "H73 1.53, Cl74 2.17, Cl75 2.17, Ge46 2.43", "H73": "Ge72 1.53"}, "hirshfeld_charges_e": {"Ge46": 0.0, "Ge72": 0.27, "H73": -0.05}, "gap_eV": {"r²SCAN+rVV10": 1.49, "HSE06-D3(BJ)": 1.82}, "band_edges_from_the_vacuum_eV": {"r²SCAN+rVV10": {"highest_filled": -5.13, "lowest_empty": -3.64}, "HSE06-D3(BJ)": {"highest_filled": -5.32, "lowest_empty": -3.5}}, "dipole_e_Å": -0.3}, {"state": "the path's start", "is": "a minimum", "energy_eV": 0.0, "lengths_Å": {"Ge46–H73": 3.44, "Ge72–H73": 1.53, "Ge72–Ge46": 2.43}}, {"state": "the saddle", "is": "a saddle", "energy_eV": 1.63, "lengths_Å": {"Ge46–H73": 2.01, "Ge72–H73": 1.71, "Ge72–Ge46": 2.55}, "angles_deg": {"Ge72–H73–Ge46": 86, "Ge72–Ge46–H73": 42}, "imaginary_wavenumber_per_cm": 246, "stiff_vibrations_per_cm": [1426], "bonded_neighbours_Å": {"Ge46": "Ge40 2.44, Ge39 2.44, Ge37 2.48, Ge72 2.55", "Ge72": "H73 1.71, Cl74 2.20, Cl75 2.20, Ge46 2.55", "H73": "Ge72 1.71"}, "hirshfeld_charges_e": {"Ge46": 0.08, "Ge72": 0.18, "H73": -0.09}, "gap_eV": {"r²SCAN+rVV10": 1.15, "HSE06-D3(BJ)": 1.53}, "dipole_e_Å": -0.58}, {"state": "intermediate 1", "is": "a minimum", "energy_eV": 0.63, "lengths_Å": {"Ge46–H73": 1.6, "Ge72–H73": 1.92, "Ge72–Ge46": 3.52}}, {"state": "the path's end", "is": "no minimum, but the point to which the atoms were dragged", "energy_eV": 0.96, "lengths_Å": {"Ge46–H73": 1.56, "Ge72–H73": 3.07, "Ge72–Ge46": 4.62}}, {"state": "the surface after the step", "is": "a minimum", "lengths_Å": {"Ge46–H73": 1.54}, "stiff_vibrations_per_cm": [2039], "bonded_neighbours_Å": {"Ge46": "H73 1.54, Ge39 2.44, Ge40 2.44, Ge37 2.44", "H73": "Ge46 1.54"}, "hirshfeld_charges_e": {"Ge46": 0.05, "H73": -0.06}, "gap_eV": {"r²SCAN+rVV10": 1.49, "HSE06-D3(BJ)": 1.82}, "band_edges_from_the_vacuum_eV": {"r²SCAN+rVV10": {"highest_filled": -4.69, "lowest_empty": -3.2}, "HSE06-D3(BJ)": {"highest_filled": -4.87, "lowest_empty": -3.05}}, "dipole_e_Å": 0.0}, {"state": "the leaving gas", "is": "a molecule of GeCl₂", "bonded_neighbours_Å": {"Ge72": "Cl75 2.18, Cl74 2.18"}, "hirshfeld_charges_e": {"Ge72": 0.36}, "homo_lumo_gap_eV": {"r²SCAN+rVV10": 3.6, "HSE06-D3(BJ)": 4.35}}]}, "structures": {"about": "Positions in Å of the reacting groups and the atoms that hold them, with the vacuum along +z. The minima and saddles are r²SCAN+rVV10's. The slab is periodic in its plane, so two bonded atoms may be printed a cell apart.", "the path's start": "Ge37 1.99 8.09 14.09; Ge39 4.00 4.60 14.05; Ge40 6.02 8.10 14.05; Ge46 4.01 6.92 14.80; Ge72 4.15 6.86 17.23; H73 5.36 6.18 17.88; Cl74 4.10 8.86 18.04; Cl75 2.42 5.85 18.07", "the saddle": "Ge37 1.99 8.09 14.06; Ge39 4.00 4.55 14.05; Ge40 6.06 8.12 14.05; Ge46 4.06 6.89 14.72; Ge72 4.01 6.91 17.27; H73 5.20 6.24 16.24; Cl74 5.54 8.05 18.36; Cl75 3.81 5.00 18.34", "the surface after the step": "Ge37 2.00 8.08 14.05; Ge39 4.00 4.62 14.06; Ge40 6.00 8.08 14.06; Ge46 4.00 6.93 14.84; H73 4.00 6.93 16.38"}, "run_times": ["relaxations with the learned potential PET-MAD and D3(BJ) (75 atoms): 42 s on 8 vCPUs (AMD EPYC).", "search for the step's paths with the learned potential PET-MAD and D3(BJ) (75 atoms): 2,311 s on 16 vCPUs (AMD EPYC).", "starts for a second search with the learned potential PET-MAD and D3(BJ) (75 atoms): 355 s on 8 vCPUs (AMD EPYC).", "searches for saddles and their ends with a learned potential, and not DFT (75 atoms): 29 s on one shared H100.", "single points on a second search's paths with the learned potential PET-MAD and D3(BJ) (75 atoms): 25 s on 4 vCPUs (AMD EPYC).", "search for the lowest product with the learned potential PET-MAD and D3(BJ) (75 atoms): 92 s on 16 vCPUs (AMD EPYC).", "first guesses at the step's saddles with the learned potential PET-MAD and D3(BJ) (75 atoms): 335 s on 16 vCPUs (AMD EPYC).", "relaxations with a learned potential, and not DFT (72 atoms): 3 s on one shared H100.", "checks of the proposed structures with the learned potential PET-MAD and D3(BJ) (75 atoms): 15 s on 8 vCPUs (AMD EPYC).", "single points of a molecule or a capped cluster in HSE06-D3(BJ), ωB97M-V, r²SCAN+rVV10, in a triple-zeta basis, in PySCF, 2 runs (17 atoms): 142 to 147 s each on 16 vCPUs (AMD EPYC).", "CCSD(T) of a molecule or a capped cluster in a triple-zeta basis, with MP2 in a quadruple-zeta one, in PySCF, in which at least one calculation stopped for want of memory, 2 runs (17 atoms): 65 to 76 s each on 16 vCPUs (AMD EPYC).", "CCSD(T) of a molecule or a capped cluster in a triple-zeta basis, with MP2 in a quadruple-zeta one, in PySCF, 2 runs (17 atoms): 1,381 to 1,787 s each on 32 vCPUs (AMD EPYC, Intel Xeon).", "single points of a molecule or a capped cluster in HSE06-D3(BJ), ωB97M-V, r²SCAN+rVV10, in a triple-zeta basis, in PySCF, 2 runs (3 to 14 atoms): 19 to 94 s each on 8 vCPUs (Intel Xeon).", "CCSD(T) of a molecule or a capped cluster in a triple-zeta basis, with MP2 in a quadruple-zeta one, in PySCF (14 atoms): 430 s on 16 vCPUs (AMD EPYC).", "CCSD(T) of a molecule or a capped cluster in a triple-zeta basis, with MP2 in a quadruple-zeta one, in PySCF (3 atoms): 21 s on 8 vCPUs (Intel Xeon)."]}